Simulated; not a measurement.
{"formula": "Si", "crystal": "Si", "space_group": "Fd-3m", "property": "how much a point defect lowers the lattice thermal conductivity", "of": {"defect": "Er on Si's site", "site": "8a (0.125, 0.125, 0.125)", "charge": 0, "unpaired_electrons": 1, "masses_amu": {"Er": 167.3, "Si": 28.1}, "1e20_per_cm3_as_percent_of_the_atoms": 0.2}, "method": {"programs": "VASP 6.6.1, with our own scripts for the relaxations and force constants", "steps": ["The defect's spin and starting structure were taken from a separate search of ours in VASP, among several structures. By that search's energies in r²SCAN, set against HSE06's band edges, this is its stable charge for Fermi levels from 0.45 to 0.67 eV above the valence-band top, in a gap of 1.14 eV.", "The aim was to relax it in r²SCAN in supercells of 64 and 216 sites, and in HSE06 and PBEsol in 64, and to take its force constants from moving the nearby atoms by ±0.02 Å, for its scattering of phonons. The runs have a cutoff of 420 eV and one k-point, away from Γ, but for r²SCAN's relaxation in the small supercell, which has 4 symmetric ones."], "sites_in_the_supercells": {"small": 64, "large": 216}}, "no_result": "Its force constants in r²SCAN, in the small supercell, leave one distortion unstable, but relaxing along that gained under 1 meV. So either its well is too flat for these force constants to resolve, or the single k-point has softened it, and no harmonic scattering rates can be given.", "structure": {"host": {"cell_in_Å": {"r²SCAN": {"a": 5.44}, "HSE06": {"a": 5.432}, "PBEsol": {"a": 5.436}}, "sites_in_r²SCAN": [["Si", "8a", 0.125, 0.125, 0.125]], "origin_choice": 2, "starting_structure": "a measured one from the Crystallography Open Database"}}, "run_times": ["r²SCAN relaxation in VASP, 2 runs (64 atoms): 528 to 589 s each on 32 vCPUs (AMD EPYC, Intel Xeon).", "r²SCAN relaxation in VASP, 2 runs (64 atoms): 85 to 96 s each on 16 vCPUs (AMD EPYC, Intel Xeon).", "r²SCAN force constants in VASP, 4 runs (64 atoms): 274 to 1,647 s each on 16 vCPUs (AMD EPYC, Intel Xeon).", "the change in the force constants, and the supercell's stability, 2 runs: 2 s each on 4 vCPUs (AMD EPYC, Intel Xeon)."]}